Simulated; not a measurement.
{"material": "rutile TiO₂ with 1 Er for Ti and 1 F for O in 8 formula units, in the lowest arrangement found, stress-free", "wanted": "its energy against competing phases", "series": ["rutile TiO₂ with 1 M for Ti and 1 F for O in 8 formula units, in the lowest arrangement found, stress-free: M changes", "rutile TiO₂ with 1 Er for Ti in 8 formula units, made neutral, in the lowest arrangement found, stress-free: what makes it neutral changes", "rutile TiO₂ with n times 1 Er for Ti and 1 F for O, in the lowest arrangement found, stress-free: the share changes"], "method": "Plane-wave PAW DFT in VASP 6.6.1 (a patched build, r10 and r13), at 0 K and without spin, in a neutral periodic cell, Ti₇ErO₁₅F. It has a cutoff of 600 eV, mostly the GW potentials, a correction for Pulay stress, and 16 k-points, moved a quarter of a step off Γ. The 4f shell of Er is held in the core. The learned potential PET-MAD relaxed all 5 distinct arrangements of the added and missing atoms. It then searched for distortions from 184 shaken starts, and PBEsol relaxed its lowest 3 minima and went on from the lowest. The arrangements had two searches, of which the second and longer favoured symmetric ones, and replaced the first only if PBEsol put it 3 meV per formula unit lower. Each functional relaxed the atoms and the lattice itself, and went on downhill wherever a vibration at Γ was unstable, alone or with a strain, whose stiffness was taken from the learned potential. So only distortions with this cell's period were tried. PBEsol then relaxed the cell again from the forms into which a field of 1 MV/cm, in any functional, had switched it while storing under a quarter of its work. The forms that the field gave in the LDA were also relaxed in their own functional. The other functionals relaxed PBEsol's lowest too, and each kept its own lowest. Each other phase has its own search and relaxations, in a cell and on a k-mesh of its own. The α-PbO₂-type cell had no test of its vibrations in DFT. For the α-PbO₂-type cell, each functional relaxed PBEsol's lowest form and at least one other, which PBEsol put within 20 meV per formula unit of its lowest, or within 5 meV for each 1% less volume, and which was over 2% denser or the first search's lowest. Each kept its own lowest that was still that phase. In r²SCAN+rVV10 and the LDA the kept form came from a start that PBEsol had put higher. The other functionals then relaxed each such form too, and took it if it was lower and still that phase. HSE06's energies are for the r²SCAN+rVV10 structures, as PBEsol's on a fine k-mesh plus the hybrid's change from it on a coarse one. For the α-PbO₂-type cell it has the lower of two: on the form that r²SCAN+rVV10 kept, and on that functional's relaxation of the one that PBEsol had chosen.", "definitions": "A formula unit is that of the undoped host, TiO₂, with its share of any added or missing atoms. Energies have no zero-point or thermal part, and no surfaces. A cell's framework is the bonds of the cations on Ti's sites, up to 1.3 times each one's mean length. The cell counts as its phase while it keeps most of the ideal framework's bonds, gains few others, and keeps roughly its shape, so it may be tilted, distorted, or rebuilt around a dopant. Coordinations are Hoppe's effective ones.", "known_errors": ["Against measurements, where the first method is judged by marks that were set beforehand.", "The enthalpy from undoped rutile to anatase, brookite and α-PbO₂-type TiO₂, in r²SCAN+rVV10, PBEsol, the LDA and HSE06: 3 changes are off by 169%, 287%, 240% and 305% of their mean size (mark 50%); the sign is right in 0, 0, 0 and 0 of 3 (mark 100%). That misses.", "Every method here puts undoped anatase, brookite and α-PbO₂-type TiO₂ below rutile, though all three are measured to lie above it.", "In four cases, finer k-meshes moved these energies by up to 1.5 meV per formula unit (6% of that difference), and HSE06's by up to 4 meV (1% of that one).", "A doped cell is one arrangement, and not an average over them. So the arrangement, and the cell's shape, can decide the sign of a change, and of a trend with the share.", "The learned potential slightly favours polar forms. Of the first 135 cells that were searched again from another seed, two ended lower, by 1 and 4 meV per formula unit. "], "doubts": ["Some of these results are doubtful; see the notes after them."], "the anatase phase's energy over the rutile one's, in meV per formula unit": {"r²SCAN+rVV10": -18.1, "PBEsol": -72.2, "LDA": -49.4, "HSE06": -104.9, "methods_agree_on_the_sign": "yes"}, "the α-PbO₂-type phase's energy over the rutile one's, in meV per formula unit": {"r²SCAN+rVV10": -41.9, "PBEsol": -28.1, "LDA": -48.0, "HSE06": -11.6, "methods_agree_on_the_sign": "yes"}, "changes": {"from": "rutile TiO₂, stress-free", "the anatase phase's energy over the rutile one's, in meV per formula unit": {"r²SCAN+rVV10": -13.8, "PBEsol": -9.4, "LDA": -14.8, "HSE06": -13.6, "methods_agree_on_the_sign": "yes"}, "the α-PbO₂-type phase's energy over the rutile one's, in meV per formula unit": {"r²SCAN+rVV10": -15.3, "PBEsol": -5.7, "LDA": -19.5, "HSE06": -5.4, "methods_agree_on_the_sign": "yes"}}, "each_phase_in_r²SCAN+rVV10": {"rutile": {"space_group": "Cm", "a_b_c_A": [4.668, 4.668, 3.021], "volume_per_formula_unit_A3": 32.89, "mean_bond_A_and_coordination": {"Ti": [1.938, 5.5], "Er": [2.178, 6.0]}, "framework's_bonds": {"ideal": 48, "lost": 0, "new": 0}, "largest_shift_from_an_ideal_site_A": 0.25, "HSE06_gap_eV": 3.71}, "anatase": {"space_group": "Cmm2", "a_b_c_A": [3.777, 3.824, 9.966], "volume_per_formula_unit_A3": 35.98, "mean_bond_A_and_coordination": {"Ti": [1.937, 5.8], "Er": [2.194, 5.8]}, "framework's_bonds": {"ideal": 48, "lost": 1, "new": 0}, "largest_shift_from_an_ideal_site_A": 0.63, "HSE06_gap_eV": 3.66}, "α-PbO₂-type": {"space_group": "P1", "a_b_c_A": [4.638, 5.522, 4.957], "volume_per_formula_unit_A3": 31.73, "mean_bond_A_and_coordination": {"Ti": [1.936, 5.3], "Er": [2.174, 5.8]}, "framework's_bonds": {"ideal": 48, "lost": 0, "new": 0}, "largest_shift_from_an_ideal_site_A": 0.33, "HSE06_gap_eV": 4.33}}, "notes_on_the_results": {"doubts": ["The α-PbO₂-type cell ends in another form in PBEsol than in r²SCAN+rVV10 and the LDA, so their values are for different structures, in which some distances differ by about 0.6 Å or more, even at one volume.", "The α-PbO₂-type cell is partly rebuilt, since in the LDA its framework has 1 bond that the ideal phase lacks.", "HSE06's energy for the α-PbO₂-type cell isn't for the form that r²SCAN+rVV10 kept, but for another of that functional's relaxed forms, which HSE06 puts 4 meV per formula unit lower."]}, "run_times": ["a search with the learned potential PET-MAD, 3 runs (24 atoms): 97 to 147 s each on 16 vCPUs (AMD EPYC).", "a search with the learned potential PET-MAD, 3 runs (24 atoms): 148 to 173 s each on 32 vCPUs (AMD EPYC).", "PBEsol relaxation in VASP, 17 runs (24 atoms): 45 to 723 s each on 16 vCPUs (AMD EPYC, Intel Xeon).", "PBEsol forces on displaced atoms in VASP, 20 runs (24 atoms): 611 to 1,371 s each on 16 vCPUs (AMD EPYC, Intel Xeon).", "r²SCAN+rVV10 relaxation in VASP, 7 runs (24 atoms): 197 to 1,349 s each on 16 vCPUs (AMD EPYC, Intel Xeon).", "PBEsol permittivity and Born charges by perturbation theory in VASP, 4 runs (24 atoms): 582 to 3,341 s each on 16 vCPUs (AMD EPYC, Intel Xeon).", "r²SCAN+rVV10 forces on displaced atoms in VASP, 12 runs (24 atoms): 671 to 1,198 s each on 16 vCPUs (AMD EPYC, Intel Xeon).", "LDA relaxation in VASP, 7 runs (24 atoms): 91 to 808 s each on 16 vCPUs (AMD EPYC, Intel Xeon).", "LDA forces on displaced atoms in VASP, 12 runs (24 atoms): 144 to 967 s each on 16 vCPUs (AMD EPYC, Intel Xeon).", "r²SCAN+rVV10 relaxation under constant forces in VASP, 7 runs (24 atoms): 871 to 1,902 s each on 16 vCPUs (AMD EPYC, Intel Xeon).", "PBEsol relaxation under constant forces in VASP, 4 runs (24 atoms): 366 to 478 s each on 16 vCPUs (AMD EPYC).", "LDA permittivity and Born charges by perturbation theory in VASP, 2 runs (24 atoms): 900 to 1,085 s each on 16 vCPUs (AMD EPYC, Intel Xeon).", "LDA relaxation under constant forces in VASP, 4 runs (24 atoms): 249 to 832 s each on 16 vCPUs (AMD EPYC, Intel Xeon).", "r²SCAN+rVV10 levels on a fine mesh in VASP (24 atoms): 681 s on 16 vCPUs (AMD EPYC).", "PBEsol levels on a fine mesh in VASP, 5 runs (24 atoms): 221 to 378 s each on 16 vCPUs (AMD EPYC, Intel Xeon).", "LDA levels on a fine mesh in VASP (24 atoms): 325 s on 16 vCPUs (AMD EPYC).", "HSE06 single point in VASP, 4 runs (24 atoms): 407 to 865 s each on 32 vCPUs (AMD EPYC, Intel Xeon).", "dielectric-dependent hybrid single point in VASP (24 atoms): 563 s on 32 vCPUs (AMD EPYC)."]}